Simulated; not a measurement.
{"formula": "Cu2SiSe3", "space_group": "Cc", "property": "point defect", "of": {"defect": "Ni on Cu's site", "site": ["Cu", "4a", 0.0088, 0.2548, 0.5013]}, "method": {"name": "HSE06 supercell at one k-point, with the atoms held where r²SCAN left them after a search in PBEsol, and corrected for its size", "program": "VASP 6.6.1, with our DFT code for the band gap and the permittivities, and pydefect 0.10.1 for the correction", "known_error": "Twelve levels of V to Ni in five semiconductors, none an oxide or halide, lay 0.2 eV too near the valence band on average and up to 0.75."}, "notes": ["Where Ni has a partly filled d or f shell, its levels are less sure, since its structures and spins are r²SCAN's, and a hybrid too can misplace such a shell.", "Only the nearest neighbours are listed, so longer bonds may be left out.", "The remaining notes are on the crystal's structure and ground state.", "r²SCAN puts Cu's and Ag's filled d levels too high, so such a compound's gap is typically 0.6 to 1.1 eV too narrow, and can close."], "values": {"host_band_gap_eV": 1.4, "stable_charges": [1, 0], "transition_levels": [{"charges": "+1/0", "above_valence_band_eV": 0.19, "below_conduction_band_eV": 1.21}]}, "structure": {"cell": {"a": 6.676, "b": 11.727, "c": 6.681, "beta": 108.48}, "sites": [["Cu", "4a", 0, 0.0867, 0], ["Cu", "4a", 0.0088, 0.2548, 0.5013], ["Si", "4a", 0.0262, 0.4151, 0.0227], ["Se", "4a", 0.3828, 0.4152, 0.1217], ["Se", "4a", 0.3876, 0.0786, 0.143], ["Se", "4a", 0.3875, 0.2418, 0.6251]], "relaxed_in": "r²SCAN", "starting_structure": "a calculated one from the Materials Project"}, "ground_state": {"method": "r²SCAN", "program": "our DFT code", "energy_above_hull_meV_per_atom": 19, "magnetic_order": "none"}, "notes_on_the_results": {"notes": ["Charges from +3 to −1 were calculated, in a supercell of 48 atoms whose images lie 10.2 Å apart. There, at one mean-value k-point, away from Γ, VASP relaxed 22 defect structures with PBEsol, and then, with r²SCAN, the best at each charge that the defect held. A relaxation stops, often at its first step in the second functional, once it is predicted to gain under 4 meV more in the first or 8 meV in the second, and that gain is counted. One that runs out of steps may have up to 50 meV left. The size correction (after Kumagai and Oba) uses a static permittivity of 11.2 to 13.8 by axis. Of two sites it is on the one that is lowest at a charge of +1, by 0.10 eV in PBEsol. Its other charges were started only there, and on another site its levels may differ.", "VASP then ran HSE06 on three of the defect's structures and on the perfect cell, with the atoms held. Those are the states that were stable in r²SCAN or might become so, and the hybrid hasn't tested any other charge. The valence-band top is the perfect cell's highest level, moved by r²SCAN's step from its k-point to the true top, and the gap of 1.4 eV is HSE06's by our DFT code.", "As the Fermi level rises through the gap, the defect's charge goes from +1 to 0. (+1/0) lies 0.19 eV above the valence-band top and 1.21 eV below the conduction-band bottom. No negative state was found to be stable in the gap (though the crossing (0/−1) lies only 0.47 eV inside the conduction band).", "Counting from the valence-band top, the study from r²SCAN's energies, in the same gap, has (+1/0) at 0.55 eV; (0/−1) at 1.29 eV.", "At a charge of +1, with two unpaired electrons and 77% of the atoms' spin on one Ni, it has 4 Se at 2.36 to 2.40 Å, where Cu had 4 Se at 2.38 to 2.42 Å. At a charge of 0, with one unpaired electron and 93% of the atoms' spin on one Ni, it has 4 Se at 2.36 Å, where Cu had 4 Se at 2.38 to 2.42 Å."]}, "run_times": {"this_property": ["Our DFT code, r²SCAN single point (12 atoms, 36 k-points): 16 s on 4 vCPUs (AMD EPYC).", "Our DFT code, HSE06 single point with band energies (12 atoms, 4×4×4 k-mesh, bands at 1 k-point): 2.0 min on 16 vCPUs (AMD EPYC).", "Our DFT code, r²SCAN single point with band energies (12 atoms, 80 k-points, bands at 4 k-points): 26 s on 4 vCPUs (AMD EPYC).", "Our DFT code, r²SCAN DFPT Γ-point phonons, permittivity and Born charges with their ground state (12 atoms, 180 k-points, 180-point k-mesh for the density and further k-points of its own for the field's response): 3.1 min on 16 vCPUs (AMD EPYC).", "pydefect, finite-size charge corrections, 25 runs: 2 to 3 s each on 4 vCPUs (AMD EPYC), summing to 55 s.", "Its runs, timed or not, include those on the perfect crystal, and the semilocal search for the defect's structures."]}}